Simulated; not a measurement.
{"series": "N(CH3)2* → CH3NCH2* + H* on CoSi(100)", "what_changes": "the layer that covers the face", "about": "These values are gathered from the members' own records, and the series may have further members that aren't given here. A pair of members is compared in the methods that have both. The methods disagree on it if two put it in opposite orders, each by more than any stated margin, and it's otherwise too close to tell if one is within that margin. Signs are counted likewise. A percentage is null where the mean size is within the margin. Agreement between methods doesn't show that they're right.", "quantities": [{"quantity": "the top above the reactants, in eV", "methods_and_checks": ["Plane-wave PAW DFT. rev-vdW-DF2 made the structures and vibrations, from starts that learned potentials proposed, and r²SCAN+rVV10, optB88-vdW and RPBE are single points on those structures. optB88-vdW is close kin to rev-vdW-DF2, so their agreement shows little. RPBE has no dispersion, so it binds large fragments too weakly, to the slab and to each other. A star marks what is adsorbed. Energies are electronic, with no zero-point energy unless they say so. PET-MAD ran with D3 dispersion. A covered cell keeps its whole layer, and no barrier to getting through that is counted. Against 15 barriers of small molecules on Ru, Rh, Ir and NiAl, derived from measurements (three are those of functionals that match molecular beams, one of them RPBE), the mean absolute error was 0.41 eV (46% of the mean size) in rev-vdW-DF2, 0.50 (55%) in r²SCAN+rVV10, 0.35 (39%) in optB88-vdW and 0.16 (18%) in RPBE. On average rev-vdW-DF2 put the 7 from the gas 0.56 eV (77%) too low, the 5 splittings on the surface 0.29 eV (31%) too low and the 3 recombinations 0.28 eV (22%) too high. In rev-vdW-DF2, 29 differences between them of over 0.2 eV (0.87 on average) were 58% off, and 86% had the right sign. So rev-vdW-DF2 missed our pass mark (0.2 eV and 25%, with differences under 50% off and 85% right in sign). RPBE met it. Trends between faces are barely tested. No measured case had a halogen, a precursor or a large ligand, or was on Mo or a silicide. That check is of clean faces. Among spectators only two values were checked, water's binding among O on Ru and CO's barrier to burning among O on Rh (with 0.44 of a layer, against the measured 0.5), and the mean absolute error was 0.18 eV (20% of the mean size) in rev-vdW-DF2, 0.33 (37%) in r²SCAN+rVV10, 0.18 (21%) in optB88-vdW and 0.27 (30%) in RPBE. These are too few for a pass."], "members": [{"member": "none", "rev-vdW-DF2": 0.79, "r²SCAN+rVV10": 0.74, "optB88-vdW": 0.9, "RPBE": 0.93}, {"member": "Si*, 15 in the cell, or 12.8 a nm²", "note": "Its own record lists doubts.", "rev-vdW-DF2": 1.58, "r²SCAN+rVV10": 1.77, "optB88-vdW": 1.51, "RPBE": 1.44}], "agreement": {"margin": 0.05, "all methods but RPBE": {"on_each_member's_sign": {"agree": 2, "disagree": 0}, "on_each_pair's_order": {"agree": 1, "disagree": 0}}, "all methods": {"on_each_member's_sign": {"agree": 2, "disagree": 0}, "on_each_pair's_order": {"agree": 1, "disagree": 0}}, "r²SCAN+rVV10 against rev-vdW-DF2": {"on_each_member's_sign": {"agree": 2, "disagree": 0}, "on_each_pair's_order": {"agree": 1, "disagree": 0}, "mean_difference": 0.07, "mean_absolute_difference_as_percent_of_the_mean_size": 10.1, "mean_absolute_difference_in_changes_between_members_as_percent_of_their_mean_size": 30.4}, "optB88-vdW against rev-vdW-DF2": {"on_each_member's_sign": {"agree": 2, "disagree": 0}, "on_each_pair's_order": {"agree": 1, "disagree": 0}, "mean_difference": 0.02, "mean_absolute_difference_as_percent_of_the_mean_size": 7.6, "mean_absolute_difference_in_changes_between_members_as_percent_of_their_mean_size": 22.8}, "RPBE against rev-vdW-DF2": {"on_each_member's_sign": {"agree": 2, "disagree": 0}, "on_each_pair's_order": {"agree": 1, "disagree": 0}, "mean_difference": 0.0, "mean_absolute_difference_as_percent_of_the_mean_size": 11.8, "mean_absolute_difference_in_changes_between_members_as_percent_of_their_mean_size": 35.4}}}]}